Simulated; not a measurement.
{"formula": "Cs2Ba3Cu2Sb2S10", "space_group": "C2/m", "property": "point defect", "of": {"defect": "Br on S's site", "site": ["S", "8j", 0.1677, 0.2554, 0.2267]}, "method": {"name": "r²SCAN+rVV10 supercell at one k-point, searched from several starting structures in PBEsol, corrected for its size, and set against HSE06's band edges", "program": "VASP 6.6.1, with our DFT code for the band edges and the permittivity, and pydefect 0.10.1 for the correction"}, "notes": ["Charges from +3 to −3 were calculated, in a supercell of 57 atoms whose images lie 9.9 Å apart. There, at one mean-value k-point, away from Γ, VASP relaxed 24 defect structures with PBEsol, and then, with r²SCAN+rVV10, the best at each charge that the defect held. A relaxation stops, often at its first step in the second functional, once it is predicted to gain under 4 meV more in the first or 8 meV in the second, and that gain is counted. One that runs out of steps may have up to 50 meV left. The size correction (after Kumagai and Oba) uses a static permittivity of 10.0 to 14.6 by axis. Of three sites it is on the one that is lowest at a charge of +1, by 0.32 and 0.68 eV in PBEsol. Its other charges were started only there, and on another site its levels may differ.", "The remaining notes are on the crystal's structure and ground state.", "r²SCAN+rVV10 puts Cu's and Ag's filled d levels too high, so such a compound's gap is typically 0.6 to 1.1 eV too narrow, and can close."], "caution": "Some of these results are doubtful; see the notes after them.", "structure": {"cell": {"a": 16.109, "b": 7.41, "c": 9.362, "beta": 116.67}, "sites": [["Cs", "4i", 0.2888, 0, 0.0665], ["Ba", "2a", 0, 0, 0], ["Ba", "4i", 0.1655, 0, 0.5117], ["Cu", "4h", 0, 0.2923, 0.5], ["Sb", "4i", 0.4336, 0, 0.7772], ["S", "4i", 0.3844, 0, 0.4906], ["S", "8j", 0.063, 0.1448, 0.7359], ["S", "8j", 0.1677, 0.2554, 0.2267]], "relaxed_in": "r²SCAN+rVV10", "starting_structure": "a calculated one from the Open Quantum Materials Database"}, "values": {"host_band_gap_eV": 2.41, "stable_charges": [1, -1], "further_charges_may_be_stable": true, "transition_levels": [{"charges": "+1/-1", "above_valence_band_eV": 0.94, "below_conduction_band_eV": 1.47}], "formation_energy_with_fermi_level_at_valence_band_top_eV": {"+1": 0.26, "-1": 2.14}, "formation_energy_with_fermi_level_in_mid_gap_eV": 0.93, "growth_for_these_energies": {"favours_the_defect": "most", "chemical_potentials_from_elements_at_0_K_eV": {"Br": -1.69, "S": -0.37}, "in_equilibrium_with": ["solid BaCuS₂ from the Materials Project", "solid Ba₃Sb₂S₇ from the Materials Project", "solid CsCu₃S₃ from Alexandria", "solid CsBr from the Materials Project", "solid Ba₈Sb₆S₁₇ from the Materials Project"]}}, "ground_state": {"method": "r²SCAN+rVV10", "program": "our DFT code", "energy_above_hull_meV_per_atom": 0, "magnetic_order": "none"}, "notes_on_the_results": {"notes": ["Aligned by the mean electrostatic potential, HSE06's valence-band top lies 0.61 eV below r²SCAN+rVV10's, and its conduction-band bottom 0.24 eV above r²SCAN+rVV10's, whose gap is 1.57 eV with the supercell's settings. These values leave out spin–orbit coupling, which hardly changes the ground state's gap. Unless it is said below, a deep level stays put while those edges move, so its depth changes by that edge's shift.", "The level (+1/−1) takes more than one electron at once (negative U), and there the charge 0 lies 0.19 eV higher with its hole self-trapped (and its self-interaction taken out).", "At a charge of +1, it has 1 Sb at 2.96 Å, 3 Ba at 3.30 to 3.44 Å and 2 Cs at 3.54 to 3.59 Å, where S had 1 Sb at 2.43 Å, 3 Ba at 3.20 to 3.28 Å and 2 Cs at 3.50 to 3.61 Å. At a charge of −1, it has 1 Sb at 3.14 Å, 3 Ba at 3.28 to 3.38 Å, 2 Cs at 3.37 to 3.55 Å and 4 S at 3.57 to 3.72 Å, where S had 1 Sb at 2.43 Å, 3 Ba at 3.20 to 3.28 Å, 2 Cs at 3.50 to 3.61 Å and 4 S at 3.60 to 3.79 Å, and lies 0.3 Å off the site. At a charge of −3, it has 1 Sb at 3.14 Å, 3 Ba at 3.28 to 3.64 Å, 2 Cs at 3.42 to 3.66 Å and 4 S at 3.53 to 3.77 Å, where S had 1 Sb at 2.43 Å, 3 Ba at 3.20 to 3.28 Å, 2 Cs at 3.50 to 3.61 Å and 2 S at 3.61 Å, and lies 0.3 Å off the site.", "The following capture's numbers are only for information, and aren't settled, since the energy of one of its two charges isn't. At a charge of −3 the defect can capture a hole from the valence-band top, which frees 1.43 eV. Its luminescence isn't settled, since with the atoms held the charge of −2 didn't stay on the defect, so these numbers are only for information. The atoms then move, by 13.1 amu^½ Å in mass-weighted distance, and give 0.45 eV to phonons, so the emission peaks at 0.97 eV. By the forces that set off that motion, the phonons' mean energy is 11 meV, and so the Huang–Rhys factor is 41. That makes the band 0.17 eV wide at half its height in the cold, and 0.36 eV at 300 K. The two states' parabolas cross 0.52 eV up, which is the classical barrier to capture without light. Any error in HSE06's gap passes into these energies. This capture is at the level (−2/−3), 1.43 eV above the valence-band top and 0.99 eV below the conduction-band bottom. That isn't among the levels above, since the state at a charge of −2 misses being stable by 0.11 eV where it comes nearest. In that state, with one unpaired electron and 73% of the atoms' spin on two S and two Cu, it has 1 Sb at 3.10 Å, 3 Ba at 3.27 to 3.41 Å, 2 Cs at 3.36 to 3.52 Å and 4 S at 3.49 to 3.73 Å, where S had 1 Sb at 2.43 Å, 3 Ba at 3.20 to 3.28 Å, 2 Cs at 3.50 to 3.61 Å and 3 S at 3.60 to 3.79 Å, and lies 0.3 Å off the site.", "At a charge of −3, but for the move of the conduction-band bottom to HSE06's, electrons are bound hardly more deeply than in the perfect crystal, if at all, and may lie on the host. So that charge isn't counted. Whether a charge more negative than −1 is stable isn't known, since that turns on an energy that this method can't give.", "These numbers aren't settled, and are only for information. With the Fermi level at the valence-band top, the formation energy came out at 3.78 eV at a charge of −2 and 5.21 eV at −3. Counted from the valence-band top, the runs put the level (−1/−3) at 1.53 eV.", "With the Fermi level at the valence-band top, the formation energy is 1.39 eV at a charge of 0. By these runs that charge is never stable.", "Br₂ is taken as no richer than at 1000 K and 1 bar, and all else is at 0 K. With the Fermi level less than 0.27 eV below the conduction-band bottom its energy is below zero, so it would form until it had pushed the Fermi level back. The supercell's shape and volume were held, and the strain around this Br reaches its images, so the formation energies may be too high or too low.", "Only the nearest neighbours are listed, so longer bonds may be left out. HSE06 often makes so wide a gap too narrow, by a few tenths of an eV or, in the widest, by over 2 eV, so levels may lie further from one edge or both than is given, and one just inside the true gap may be missed. The edges' error also passes into the formation energies of charged states, and of those with a shallow or localised carrier."], "on_the_method": {"known_error": "Twenty donors' levels were 0.15 eV from measured ones on average, but the seven deeper than 0.1 eV were 0.4 off and the worst 1.4; formation energies were 0.5 eV off for Schottky and Frenkel pairs, nearly all in halides, and a like calculation of neutral oxygen vacancies was 0.8 eV off."}}, "run_times": {"this_property": ["Our DFT code, r²SCAN single point (19 atoms, 3×3×3 k-mesh): 12 s on 4 vCPUs (AMD EPYC).", "Our DFT code, r²SCAN single point (19 atoms, 100 k-points): 11 s on 16 vCPUs (AMD EPYC).", "Our DFT code, r²SCAN single point with band energies, 3 runs (19 atoms, 3×3×3 k-mesh): from 11 s (bands at 17 k-points) to 16 s (bands at 68 k-points) on 16 vCPUs (AMD EPYC), summing to 41 s.", "Our DFT code, HSE06 single point with band energies (19 atoms, 3×3×3 k-mesh, bands at 3 k-points): 3.1 min on 16 vCPUs (AMD EPYC).", "Our DFT code, r²SCAN single point with band energies (19 atoms, 36 k-points, bands at 4 k-points): 32 s on 4 vCPUs (Intel Xeon).", "Our DFT code, r²SCAN DFPT Γ-point phonons, permittivity and Born charges with their ground state (19 atoms, 36 k-points, further k-points of its own for the field's response): 64 s on 16 vCPUs (AMD EPYC).", "pydefect, finite-size charge corrections, 42 runs: 2 to 4 s each on 4 vCPUs, summing to 97 s.", "Its runs, timed or not, include those on the perfect crystal, and any on an element, but not those behind its hull of competing phases."]}}